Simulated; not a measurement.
{"formula": "RbNa2CuO2", "space_group": "I4mm", "property": "effective masses", "method": {"name": "r²SCAN without spin–orbit coupling or phonons, as the bare bands' conductivity masses, averaged over each edge's carriers at 300 K", "program": "The DFT code and BoltzTraP2 26.3.1", "known_error": "We have no test on bands as narrow as its holes', whose masses depend strongly on the functional, and whose real carriers often hop as small polarons, while in our tests the electrons' masses of 12 semiconductors were 8% off HSE06's."}, "notes": ["A carrier's mass is the harmonic mean over directions.", "The distance to the next band is the least at one k-point, among the states within 0.1 eV of the edge.", "Coordinates of k are in the reciprocal axes of the conventional cell.", "The remaining notes are on the crystal's structure and ground state.", "r²SCAN puts Cu's and Ag's filled d levels too high, so such a compound's gap is typically 0.8 to 1.5 eV too narrow, and can close."], "values": {"electron_mass_mₑ": 0.67, "electron_masses_by_direction_mₑ": {"in the ab plane": 0.92, "along c": 0.43}, "electron_density_of_states_mass_mₑ": 0.7, "effective_density_of_conduction_states_at_300_K_per_cm3": 1.5e+19, "conduction_bottom_at": "Γ", "distance_to_the_next_conduction_band_eV": 2.17, "hole_mass_mₑ": 3.8, "hole_masses_by_direction_mₑ": {"in the ab plane": 8.9, "along c": 1.8}, "hole_density_of_states_mass_mₑ": 12, "effective_density_of_valence_states_at_300_K_per_cm3": 1.1e+21, "valence_top_at": "zone-boundary point k = (0, 0, 1)", "distance_to_the_next_valence_band_eV": 0.0}, "structure": {"cell": {"a": 4.454, "c": 10.416}, "sites": [["Rb", "2a", 0, 0, 0], ["Na", "4b", 0, 0.5, 0.2183], ["Cu", "2a", 0, 0, 0.4489], ["O", "2a", 0, 0, 0.2776], ["O", "2a", 0, 0, 0.6213]], "relaxed_in": "r²SCAN", "starting_structure": "a calculated one, made by putting other elements into a structure from the Materials Project or the Crystallography Open Database and relaxing it with the learned potential PET-OMat"}, "ground_state": {"method": "r²SCAN", "program": "dft", "energy_above_hull_meV_per_atom": 0, "magnetic_order": "none"}, "notes_on_the_results": {"notes": ["Two bands meet at the valence top, to within 5 meV."]}, "run_times": {"this_property": ["r²SCAN single point with band energies, 5 runs (6 atoms, 75 k-points): from 9 s (bands at 60 k-points) to 40 s (bands at 320 k-points) on 4 vCPUs (Intel Xeon), summing to 1.9 min.", "BoltzTraP2, band interpolation and Boltzmann transport (6 atoms, 3 bands, 443 irreducible k-points): 6 s on 4 vCPUs (AMD EPYC).", "Together these used 8.1 vCPU-minutes."]}}